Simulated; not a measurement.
{"formula": "C19H11N3", "space_group": "P-1", "property": "Bader charges", "method": {"name": "r²SCAN+rVV10, with Bader's analysis of the density", "program": "our DFT code", "known_error": "In our tests on over 100 crystals, our DFT code's and VASP's mean charges of an element differed by 0.01 e in the median, and by about 0.3 e at most, in perchlorates, where our DFT code's match a calculation with all the electrons."}, "notes": ["Sites are numbered by element in the order of the structure's list, and are given only where an element's atoms differ by 0.05 e or more.", "A Bader charge is not an oxidation state: in a salt it's usually smaller, and in an alloy it also counts how the atoms share the space.", "Our own script averages the atoms' charges, and gives any maximum of the density on a bond between two like atoms of a non-metal or metalloid to those atoms."], "caution": "The crystal's structure or ground state is in some doubt; see the notes after the results.", "structure": {"cell": {"a": 8.77, "b": 9.075, "c": 9.794, "alpha": 83.86, "beta": 62.28, "gamma": 78.16}, "sites": [["C", "2i", 0.0274, 0.2156, 0.4495], ["C", "2i", 0.0238, 0.7764, 0.887], ["C", "2i", 0.058, 0.1382, 0.3256], ["C", "2i", 0.0904, 0.8016, 0.7205], ["C", "2i", 0.1207, 0.6659, 0.5072], ["C", "2i", 0.1599, 0.5092, 0.7083], ["C", "2i", 0.1889, 0.92, 0.1484], ["C", "2i", 0.1928, 0.6549, 0.6218], ["C", "2i", 0.1995, 0.0168, 0.2453], ["C", "2i", 0.1943, 0.574, 0.3835], ["C", "2i", 0.2074, 0.912, 0.676], ["C", "2i", 0.244, 0.3774, 0.6354], ["C", "2i", 0.3234, 0.8022, 0.0753], ["C", "2i", 0.3287, 0.446, 0.3589], ["C", "2i", 0.353, 0.993, 0.2634], ["C", "2i", 0.3514, 0.3576, 0.4726], ["C", "2i", 0.3904, 0.345, 0.9743], ["C", "2i", 0.4739, 0.7792, 0.0963], ["C", "2i", 0.4886, 0.8764, 0.19], ["H", "2i", 0.0676, 0.5089, 0.8299], ["H", "2i", 0.106, 0.1908, 0.5104], ["H", "2i", 0.0729, 0.9323, 0.1323], ["H", "2i", 0.1457, 0.5964, 0.2982], ["H", "2i", 0.2246, 0.2757, 0.7056], ["H", "2i", 0.3097, 0.7247, 0.0065], ["H", "2i", 0.3335, 0.6565, 0.563], ["H", "2i", 0.3668, 0.0677, 0.3346], ["H", "2i", 0.404, 0.4053, 0.2415], ["H", "2i", 0.3938, 0.1395, 0.796], ["H", "2i", 0.4423, 0.2514, 0.4383], ["N", "2i", 0.03, 0.2387, 0.9813], ["N", "2i", 0.3003, 0.9982, 0.6383], ["N", "2i", 0.2815, 0.4477, 0.0311]], "relaxed_in": "r²SCAN+rVV10", "starting_structure": "a measured one from the Crystallography Open Database"}, "values": {"mean_charges_e": {"C": 0.15, "H": 0.08, "N": -1.26}, "charges_of_unlike_sites_e": {"C1": 0.0, "C2": 0.98, "C3": -0.05, "C4": 0.22, "C5": -0.04, "C6": -0.08, "C7": -0.03, "C8": 0.03, "C9": 0.0, "C10": 0.0, "C11": 0.97, "C12": -0.03, "C13": 0.0, "C14": -0.04, "C15": -0.02, "C16": -0.06, "C17": 0.92, "C18": 0.09, "C19": 0.0, "H1": 0.11, "H2": 0.1, "H3": 0.07, "H4": 0.09, "H5": 0.09, "H6": 0.1, "H7": 0.07, "H8": 0.08, "H9": 0.05, "H10": 0.1, "H11": 0.05}, "mean_basin_volumes_Å3": {"C": 10.5, "H": 6.1, "N": 22.1}}, "ground_state": {"method": "r²SCAN+rVV10", "program": "our DFT code", "energy_above_hull_meV_per_atom": 328, "magnetic_order": "none"}, "notes_on_the_results": {"notes": ["The remaining notes are on the crystal's structure and ground state.", "Its volume ends 7% smaller than in the measured structure from which it began. The calculation leaves out thermal and zero-point expansion.", "In our tests on crystals of molecules, so narrow a gap in r²SCAN+rVV10 was typically 25 to 40% narrower than HSE06's, which may itself be too narrow."]}, "run_times": {"this_property": ["Our DFT code, r²SCAN+rVV10 single point with Bader charges (66 atoms, 64 k-points): 62 s on 16 vCPUs (Intel Xeon)."]}}